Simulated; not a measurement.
{"material": "amorphous In₇₄Mg₂₆ oxide", "family": "amorphous oxide semiconductors", "design": {"base": "In", "second": "Mg", "second_percent": 26, "third": null, "third_percent": 0, "fourth": null, "fourth_percent": 0}, "nominal_atomic_percent": {"In": 31.22, "Mg": 10.97, "O": 57.81}, "method": "The learned potential PET-MAD-S 1.6 cooled 6 melts of about 100 atoms (starting temperature 3100 to 3600 K) at 72 to 670 K/ps, with its pressure corrected to DFT's, to 45% of their starting temperature, and then to 300 K in a few ps. r²SCAN+rVV10 then relaxed each glass's atoms and volume at 0 K. Springs kept the hot anions from pairing. So fast a quench leaves more disorder than a real glass has, and the composition may really crystallise or unmix. VASP then calculated the cells in r²SCAN+rVV10 at one k-point, without spin. A cell counts as relaxed if no force is over 0.15 eV/Å. A learned potential proposes how the ions follow a strain or a field, and directions in which it slides are pinned. That can leave one cell's modulus a fifth too high. The moduli are Voigt's averages, an upper bound. Neighbours are counted within 1.32 times the cation's usual distance to its three nearest anions, and their means are over the cations. The mean bond length averages each kind of bond's median. The formation energy is from the elements' crystals and molecules, whose runs had their own cutoff and k-meshes, with no correction. The electrons' responses are plain r²SCAN's. ε∞ is from our DFT code, by perturbation theory on a 3×3×3 mesh, with the cells as VASP had relaxed them. The ions' part of κ is VASP's, with Born charges from a finite field at one k-point. The spectrum is VASP's, of independent electrons on a 3×3×3 mesh, with the empty bands raised by HSE06's shift. Tauc's line is fitted where α is 30,000 to 200,000 per cm, and no gap is given where it ends well below the cells' lowest transitions. The index is at 633 nm, from our DFT code's ε∞, with that spectrum's dispersion.", "check_against_measurements": {"summary": "Against measurements on dense films and bulk glasses of oxides and oxynitrides, this method's mean error, and its root-mean-square error in a change, were: density 1% low and 5% (45 cases); Young's modulus 18% low and 21% (29 cases); index 1% high and 3% (34 cases); dielectric constant κ 3% low and 37% (76 cases); Tauc gap 13% low and 23% (31 cases, and 1 with no value). Over amorphous materials of all sorts, they were 1% high and 2% for 50 bond lengths, and 1% high and 13% for 53 coordination numbers. No formation energy or thermal conductivity was compared. Those cases had ε∞ from VASP's finite field at one k-point, so the index and κ with our DFT code's ε∞ haven't been compared with measurements.", "properties": {"density": {"bar": "met", "least_change_taken_as_resolved": "12%"}, "Young's modulus": {"bar": "missed, with an error in a change of 21% (23% among films), against a bar of 11% and 64% for predicting no change", "least_change_taken_as_resolved": "26%"}, "refractive index": {"bar": "missed, with an error in a change of 4.1% among films, against a bar of 3.5% and 19% for predicting no change", "least_change_taken_as_resolved": "7%"}, "dielectric constant κ": {"bar": "missed, with an error in a change of 37% (45% among films), against a bar of 15% and 90% for predicting no change", "least_change_taken_as_resolved": "57%"}, "mean bond length": {"bar": "missed, with an error in a change of 2.7% among films, against a bar of 2% and 22% for predicting no change", "least_change_taken_as_resolved": "4%"}, "mean coordination number": {"bar": "missed, with an error in a change of 13% (15% among films), against a bar of 10% and 69% for predicting no change", "least_change_taken_as_resolved": "17%"}}}, "density_g_per_cm3": {"mean": 6.153, "standard_error": 0.025, "cells": 6}, "youngs_modulus_gpa": {"mean": 110.708, "standard_error": 5.659, "cells": 6}, "refractive_index": {"mean": 2.109, "standard_error": 0.011, "cells": 4}, "static_dielectric_constant": {"mean": 14.523, "standard_error": 0.734, "cells": 4}, "mean_coordination": {"mean": 5.413, "standard_error": 0.021, "cells": 6}, "mean_bond_length_angstrom": {"mean": 2.132, "standard_error": 0.002, "cells": 6}, "formation_energy_ev_per_atom": {"mean": -2.011, "standard_error": 0.007, "cells": 6}, "reuss_lower_bound_on_youngs_modulus_gpa": 97.097, "neighbours": {"In": {"O": {"number": 5.58, "median_distance_angstrom": 2.159}}, "Mg": {"O": {"number": 4.939, "median_distance_angstrom": 2.044}}, "O": {"In": {"number": 3.014, "median_distance_angstrom": 2.159}, "Mg": {"number": 0.937, "median_distance_angstrom": 2.044}}}, "notes_on_the_results": {"remarks": ["3 of the 6 melts showed Bragg peaks at first, and ended amorphous only when cooled again, faster.", "HSE06's highest filled and lowest empty levels at Γ, which may be a defect's, lie 2.42, 2.62, 2.14, 2.41 eV apart in the cells. It puts the six levels on each side of the gap 1.05 eV further apart, on average, than r²SCAN does.", "No Tauc gap is given, since the fitted line ends below the cells' lowest transitions.", "The cells' own indices are 2.114, 2.080, 2.132, 2.109, and those cells' mean density is 6.142 g/cm³."]}, "run_times": ["melt and quench on the learned potential PET-MAD-S 1.6, 2 runs (97 atoms): 2,292 to 3,904 s each on 16 vCPUs (AMD EPYC, Intel Xeon).", "r²SCAN response to a field in our DFT code, 4 runs (97 to 102 atoms): 27 to 29 s each on one H100."]}